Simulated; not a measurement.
{"formula": "Cs2(NO2)(NO3)", "space_group": "Ima2", "property": "orbital make-up of the electronic states", "method": {"name": "r²SCAN, with Löwdin's projections of the states", "program": "our DFT code", "known_error": "In our tests on 61 crystals, our DFT code and VASP agreed within 0.05 eV on a centre and 1 point on a share nine times in ten, but another choice of orbitals often changes a share by 10 to 60% of itself, and typically moves a centre by 0.1 eV, or by 0.3 for an early metal's d and 0.7 for a metal's p."}, "notes": ["Our DFT code projects the states on free atoms' orbitals, made orthogonal by Löwdin's method, and our own script averages over energy, so counts and shares are approximate.", "A shell's centre is the mean energy of the middle 80% of its filled states, over all its element's atoms, and its marks are the means around their 10% and 90% points. Its count includes its share of the bonds, so a formally empty shell has one too.", "What a shell has below the lowest energy that is counted, as in the 2s bands of N, O and F, is left out, so its count can be short.", "Energies are from the valence-band top, and states are counted down to −12 eV, or −17 for Cs 5p. A shell may have gaps between its marks, so its centre is a mean and needn't be a level. Weight in a distant band can pull a mark far out, and the centre too.", "The shares of the highest filled and the lowest empty state are means over any states that are degenerate with them. Those within 0.3 eV can differ, since a flatter band nearby can outweigh that state.", "The rest of the states lies in shells that aren't named, such as most elements' outer s, or in no orbital, as between the atoms. Most metals' empty p shells aren't projected on, so their neighbours' counts and shares take in part of that weight.", "The empty d shell of Cs isn't projected on, so the other atoms' shares take in part of that weight.", "These states are calculated without spin–orbit coupling, which would split Cs 5p.", "The remaining notes are on the crystal's structure and ground state.", "The gap in r²SCAN is typically 20 to 30% too narrow, by our tests."], "structure": {"cell": {"a": 17.398, "b": 6.63, "c": 5.996}, "sites": [["Cs", "8c", 0.1149, 0.006, 0], ["N", "4a", 0, 0, 0.4942], ["N", "4b", 0.25, 0.024, 0.4532], ["O", "4b", 0.25, 0.1737, 0.324], ["O", "8c", -0.0011, 0.1593, 0.6081], ["O", "8c", 0.1874, 0.5505, 0.0157]], "relaxed_in": "r²SCAN", "starting_structure": "a calculated one from the Alexandria database"}, "values": {"filled_shells": {"Cs 5p": {"electrons_per_atom": 6.0, "centre_eV": -7.26, "lower_mark_eV": -7.9, "upper_mark_eV": -6.5}, "N 2p": {"electrons_per_atom": 2.2, "centre_eV": -7.32, "lower_mark_eV": -9.2, "upper_mark_eV": -3.1}, "O 2p": {"electrons_per_atom": 4.5, "centre_eV": -3.92, "lower_mark_eV": -9.1, "upper_mark_eV": -0.9}}, "shares_within_0.3_eV_of_the_valence_band_top_percent": {"O 2p": 62, "N 2p": 20, "the rest": 18}, "shares_within_0.3_eV_of_the_conduction_band_bottom_percent": {"O 2p": 54, "N 2p": 39, "the rest": 7}, "shares_of_the_highest_filled_state_percent": {"O 2p": 63, "N 2p": 20, "the rest": 17}, "shares_of_the_lowest_empty_state_percent": {"O 2p": 50, "N 2p": 40, "the rest": 10}}, "ground_state": {"method": "r²SCAN", "program": "our DFT code", "energy_above_hull_meV_per_atom": 10, "magnetic_order": "none"}, "notes_on_the_results": {"notes": ["The highest energy at which Cs 5p holds most of the states is −6.90 eV, and the next band begins 0.05 eV above that."]}, "run_times": {"this_property": ["Our DFT code, r²SCAN single point with density of states (18 atoms, 5×5×5 k-mesh, 10×10×10 k-mesh for the density of states): 87 s on 16 vCPUs (Intel Xeon)."]}}